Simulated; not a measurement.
{"formula": "BaCuO2", "space_group": "Cmcm", "property": "shifts of the vibrations at Γ with pressure", "method": {"name": "harmonic modes at Γ, from force constants by displacements in r²SCAN, in cells with 2% less and more volume, with the shape and atoms relaxed, in the same magnetic order", "program": "The DFT code, with our own scripts for the modes and their slopes", "known_error": "We haven't tested a magnet's slopes against measurement, but in 14 insulators without moments, half of 62 measured slopes, all under 10 cm⁻¹ per GPa, were met within 0.4."}, "notes": ["A Grüneisen parameter is −d ln ν/d ln V, and a slope is that times the frequency over the bulk modulus, both at zero pressure and 0 K.", "In our tests, two codes' Grüneisen parameters differed by up to 0.15 for lines above 170 cm⁻¹, and mostly by up to 0.4 for those from 90 to 150, and none under 90 was compared. For a line near 90 cm⁻¹ that pressure softens fast, they were −5.9 and −4.4.", "Polar modes are taken at their transverse frequencies.", "The magnetic order lowers the symmetry, and so splits some lines. Their means are given.", "The remaining notes are on the crystal's structure and ground state.", "r²SCAN can choose the wrong magnetic order, or give one to a crystal that really has none."], "caution": "The crystal's structure or ground state is in some doubt; see the notes after the results.", "values": {"highest_mode_slope_cm-1_per_GPa": 4.3, "highest_mode_gruneisen_parameter": 0.62, "least_gruneisen_parameter_of_modes_from_50_cm-1": -2.0, "modes": [{"frequency_cm-1": 68, "symmetry": "B1g", "allowed_in": "Raman", "gruneisen_parameter": -2.0, "slope_cm-1_per_GPa": -1.6, "kinetic_energy_and_motion": "Ba 64%, Cu 20%, O 16%"}, {"frequency_cm-1": 82, "symmetry": "B3g", "allowed_in": "Raman", "gruneisen_parameter": 0.9, "slope_cm-1_per_GPa": 0.9, "kinetic_energy_and_motion": "Ba 95%"}, {"frequency_cm-1": 114, "symmetry": "B1u", "allowed_in": "infrared", "gruneisen_parameter": 1.7, "slope_cm-1_per_GPa": 2.4, "kinetic_energy_and_motion": "Cu 44%, Ba 40%, O 16%"}, {"frequency_cm-1": 128, "symmetry": "B1g", "allowed_in": "Raman", "gruneisen_parameter": 3.4, "slope_cm-1_per_GPa": 5.3, "kinetic_energy_and_motion": "Cu 42%, Ba 33%, O 25%"}, {"frequency_cm-1": 131, "symmetry": "B3u", "allowed_in": "infrared", "gruneisen_parameter": 2.6, "slope_cm-1_per_GPa": 4.1, "kinetic_energy_and_motion": "Cu 47%, Ba 40%"}, {"frequency_cm-1": 136, "symmetry": "Ag", "allowed_in": "Raman", "gruneisen_parameter": 1.4, "slope_cm-1_per_GPa": 2.4, "kinetic_energy_and_motion": "Ba 99%"}, {"frequency_cm-1": 155, "symmetry": "B2u", "allowed_in": "infrared", "gruneisen_parameter": 1.9, "slope_cm-1_per_GPa": 3.5, "kinetic_energy_and_motion": "Cu 42%, Ba 41%, O 18%"}, {"frequency_cm-1": 162, "symmetry": "B3u", "allowed_in": "infrared", "gruneisen_parameter": 3.1, "slope_cm-1_per_GPa": 6.0, "kinetic_energy_and_motion": "O 94%"}, {"frequency_cm-1": 193, "symmetry": "B3g", "allowed_in": "Raman", "gruneisen_parameter": 1.48, "slope_cm-1_per_GPa": 3.4, "kinetic_energy_and_motion": "Cu 64%, O 31%"}, {"frequency_cm-1": 210, "symmetry": "B1g", "allowed_in": "Raman", "gruneisen_parameter": 1.11, "slope_cm-1_per_GPa": 2.8, "kinetic_energy_and_motion": "O 64%, Cu 36%"}, {"frequency_cm-1": 239, "symmetry": "B1g", "allowed_in": "Raman", "gruneisen_parameter": 0.83, "slope_cm-1_per_GPa": 2.4, "kinetic_energy_and_motion": "O 94%"}, {"frequency_cm-1": 242, "symmetry": "Ag", "allowed_in": "Raman", "gruneisen_parameter": 0.54, "slope_cm-1_per_GPa": 1.6, "kinetic_energy_and_motion": "Cu 77%, O 23%"}, {"frequency_cm-1": 275, "symmetry": "B1u", "allowed_in": "infrared", "gruneisen_parameter": 1.34, "slope_cm-1_per_GPa": 4.4, "kinetic_energy_and_motion": "O 90%"}, {"frequency_cm-1": 282, "symmetry": "B3g", "allowed_in": "Raman", "gruneisen_parameter": 1.23, "slope_cm-1_per_GPa": 4.2, "kinetic_energy_and_motion": "O 71%, Cu 29%"}, {"frequency_cm-1": 302, "symmetry": "B3u", "allowed_in": "infrared", "gruneisen_parameter": 0.35, "slope_cm-1_per_GPa": 1.3, "kinetic_energy_and_motion": "O 80%, Cu 20%"}, {"frequency_cm-1": 399, "symmetry": "B1u", "allowed_in": "infrared", "gruneisen_parameter": 2.36, "slope_cm-1_per_GPa": 11.3, "kinetic_energy_and_motion": "O 80%, Cu 20%; stretches Cu–O"}, {"frequency_cm-1": 487, "symmetry": "B3g", "allowed_in": "Raman", "gruneisen_parameter": 1.63, "slope_cm-1_per_GPa": 9.5, "kinetic_energy_and_motion": "O 96%; stretches Cu–O"}, {"frequency_cm-1": 500, "symmetry": "B2u", "allowed_in": "infrared", "gruneisen_parameter": 0.59, "slope_cm-1_per_GPa": 3.5, "kinetic_energy_and_motion": "O 88%; stretches Cu–O"}, {"frequency_cm-1": 526, "symmetry": "Ag", "allowed_in": "Raman", "gruneisen_parameter": 0.53, "slope_cm-1_per_GPa": 3.3, "kinetic_energy_and_motion": "O 97%; stretches Cu–O"}, {"frequency_cm-1": 558, "symmetry": "Ag", "allowed_in": "Raman", "gruneisen_parameter": 0.6, "slope_cm-1_per_GPa": 4.0, "kinetic_energy_and_motion": "O 80%, Cu 20%; stretches Cu–O"}, {"frequency_cm-1": 576, "symmetry": "B2u", "allowed_in": "infrared", "gruneisen_parameter": 0.62, "slope_cm-1_per_GPa": 4.3, "kinetic_energy_and_motion": "O 80%, Cu 20%; stretches Cu–O"}], "bulk_modulus_GPa": 84, "percent_change_of_axes_for_1_percent_of_volume": {"a": 0.6, "b": 0.12, "c": 0.29}}, "measured": ["Measured on BaCuO2 (Im-3m): bulk modulus 114 GPa."], "structure": {"cell": {"a": 3.963, "b": 16.542, "c": 4.019}, "sites": [["Ba", "4c", 0, 0.1644, 0.25], ["Cu", "4c", 0, 0.4391, 0.25], ["O", "4c", 0, 0.3249, 0.25], ["O", "4c", 0, 0.5525, 0.25]], "relaxed_in": "r²SCAN", "starting_structure": "a calculated one from the Materials Project"}, "ground_state": {"method": "r²SCAN", "program": "dft", "energy_above_hull_meV_per_atom": 0, "magnetic_order": "antiferromagnetic"}, "notes_on_the_results": {"notes": ["A separate calculation of its harmonic spectrum, by frozen waves, found no imaginary mode at its own wavevectors.", "The remaining notes are on the crystal's structure and ground state.", "Without a U, the gap in r²SCAN of a compound with moments on an open d shell can be several times too narrow."]}, "run_times": {"this_property": ["r²SCAN relaxation in a fixed cell, 7 runs (16 atoms, 150 k-points, spin-polarised): from 18 s (2 steps) to 35 s (4 steps) on 16 vCPUs (AMD EPYC), summing to 3.2 min.", "r²SCAN finite-difference Γ-point phonons with their ground state, 3 runs (16 atoms, 80 k-points, spin-polarised): 2.6 to 2.8 min each on 16 vCPUs (AMD EPYC), summing to 8.2 min.", "Together these used 3.0 vCPU-hours."]}}